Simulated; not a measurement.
{"formula": "RbKThCl6", "space_group": "P-31c", "property": "effective masses", "method": {"name": "r²SCAN+rVV10 without spin–orbit coupling or phonons, as the bare bands' conductivity masses, averaged over each edge's carriers at 300 K", "program": "The DFT code and BoltzTraP2 26.3.1"}, "notes": ["A carrier's mass is the harmonic mean over directions.", "The distance to the next band is the least at one k-point, among the states within 0.1 eV of the edge.", "A density-of-states mass gives the effective density of states at 300 K, and can lie under the conductivity mass where a band isn't parabolic.", "Values are capped at 50 mₑ. A heavier mass is only rough, and the interpolation's noise can make it far too light.", "In reality an actinide's 5f bands are much changed by spin–orbit coupling and by correlation, which are left out, so the figures for any edge that is made of them are only a rough guide.", "Coordinates of k are in the reciprocal axes of the conventional cell.", "The remaining notes are on the crystal's structure and ground state.", "The gap of a halide in r²SCAN+rVV10 is typically 25 to 35% too narrow, by our tests."], "caution": "Some of these results are doubtful; see the notes after them.", "values": {"electron_mass_mₑ": "over 50", "electron_masses_by_direction_mₑ": {"in the ab plane": "over 50", "along c": "over 50"}, "electron_density_of_states_mass_mₑ": 32, "effective_density_of_conduction_states_at_300_K_per_cm3": 4.5e+21, "conduction_bottom_at": "M", "distance_to_the_next_conduction_band_eV": 0.0, "hole_mass_mₑ": 8.4, "hole_masses_by_direction_mₑ": {"in the ab plane": 16, "along c": 4.3}, "hole_density_of_states_mass_mₑ": 11, "effective_density_of_valence_states_at_300_K_per_cm3": 9.6e+20, "valence_top_at": "near k = (0.67, −0.33, 0.34)", "distance_to_the_next_valence_band_eV": 0.0}, "structure": {"cell": {"a": 7.755, "c": 12.372}, "sites": [["Rb", "2b", 0, 0, 0], ["K", "2c", "1/3", "2/3", 0.25], ["Th", "2d", "2/3", "1/3", 0.25], ["Cl", "12i", 0.0406, 0.3852, 0.6279]], "relaxed_in": "r²SCAN+rVV10", "starting_structure": "a calculated one from the Alexandria database"}, "ground_state": {"method": "r²SCAN+rVV10", "program": "dft", "energy_above_hull_meV_per_atom": 71, "magnetic_order": "none"}, "notes_on_the_results": {"notes": ["The conduction band comes within 0.02 eV of its bottom at a point near k = (0.67, −0.33, 0.34) too.", "Electrons, whose edge lies at M: 400 mₑ in the ab plane and 420 along c, with a harmonic mean of 400. Their band comes within 0.02 eV of that edge at a point near k = (0.67, −0.33, 0.34), where the gap counts as direct. Their density-of-states mass, with all bands and valleys, is 32.0 mₑ. At the edge's own wavevector, the next band lies 0.01 eV higher. Among the states within 0.1 eV of the edge, that vertical distance falls to zero."], "on_the_method": {"known_error": "We have no test on bands as narrow as its electrons' and holes', whose masses depend strongly on the functional, and whose real carriers often hop as small polarons."}}, "run_times": {"this_property": ["r²SCAN+rVV10 single point with band energies, 6 runs (18 atoms, 18 k-points): from 5 s (bands at 16 k-points) to 47 s (bands at 320 k-points) on 16 vCPUs, summing to 2.0 min.", "r²SCAN+rVV10 single point with band energies (18 atoms, 18 k-points, bands at 2 k-points): 7 s on 4 vCPUs (AMD EPYC).", "BoltzTraP2, band interpolation and Boltzmann transport (18 atoms, 26 bands, 310 irreducible k-points): 12 s on 4 vCPUs (Intel Xeon).", "Together these used 33 vCPU-minutes."]}}